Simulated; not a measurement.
{"material": "amorphous SiO₂/largely crystalline HfO₂ with an oxide layer of 50% Ca and 50% Sn", "family": "dipole layers between amorphous silica and largely crystalline hafnia", "design": {"dopant": "Sn", "codopant": "Ca", "share": 50}, "added_cations_1e14_per_cm2": {"Ca": 3.63, "Sn": 3.63}, "method": "Learned potentials made this structure. NEP89 quenched the two films, and PET-MAD relaxed them, and then, with every mass set to 25 u, melted the middle of the stack at 5000 K, held it at 3200 K for 4.5 ps, cooled it to 1400 K in 9 ps and then to 100 K, and relaxed it. r²SCAN at 500 eV (PAW, Γ point, dipole correction) then relaxed it for up to 12 steps, towards 0.12 eV/Å. Atoms tagged 0 stayed where the potentials put them, and those tagged 2 moved as one body. The undoped stacks' and crystalline oxides' values were calculated beforehand in the DFT code, with the same PAW files. A threshold shift is the vacuum step of a blank, which is the same stack with a layer of HfO₂, less this stack's.", "check_against_measurements": "This method missed its check: for six elements, differences between mean shifts were 0.32 V off, where 0.25 was allowed and predicting no change gives 0.44. That supports a large change's direction, and not its size. The other quantities are unchecked. No measured shift was compared for Ca. No measured shift was compared for Sn.", "limits": "There is no silicon channel, gate metal or fixed charge, and the layer was put at the interface by hand. The potentials have no explicit long-range electrostatics. PET-MAD's energies favour large dipoles more than r²SCAN's do, so it probably exaggerates differences between layers. The slab's free faces can set its gap. The melt's height is fixed by an assumed volume for each oxide, which the added thickness mostly repeats.", "note": "This is one small glass. Its step scatters from glass to glass by 0.6 to 1.2 V, depending on the layer, so only the mean of many is a prediction. A state's shares are as the DFT code divides it among the atoms, and another division would give other shares.", "zero_of_the_shifts": "The blank only adds HfO₂ to HfO₂, which should shift nothing, yet its vacuum step lies 0.26 ± 0.05 V from that of the stack with no layer, for an unknown cause. So the zero of these shifts is unsure by about that much, and those from the blank were mostly more negative than the measured ones.", "threshold_shift_of_all_cells_V": {"mean": -0.522, "standard_error": 0.074, "cells": 123, "mean_from_the_stack_with_no_layer": -0.273}, "r2SCAN": {"vacuum_step_hafnia_less_silica_eV": -0.552, "slab_gap_eV": 2.664, "highest_filled_state_shares": {"O": 0.96, "Si": 0.0, "Hf": 0.01, "Ca": 0.01, "Sn": 0.02}, "lowest_empty_state_shares": {"O": 0.58, "Si": 0.03, "Hf": 0.03, "Ca": 0.02, "Sn": 0.34}, "threshold_shift_V": -1.041, "largest_force_left_eV_per_angstrom": 1.021, "dopants": {"Ca": {"effective_coordination_number": 4.78, "oxygen_bond_angstrom": 2.338, "share_of_its_oxygens_on_Si": 0.35, "share_of_its_oxygens_on_Hf": 0.59}, "Sn": {"effective_coordination_number": 4.69, "oxygen_bond_angstrom": 2.029, "share_of_its_oxygens_on_Si": 0.17, "share_of_its_oxygens_on_Hf": 0.67}}, "Si_O_Si_bridges": 45, "oxygens_on_one_Si": 6, "O_O_bonds": 0}, "structure_from_the_learned_potentials": {"cell_angstrom": [10.5, 10.5, 29.0], "elements": "O O O Si O O Si O O Si Si Si O O Si Si O Si O Si O Si Si Si O O Si O Si O O O Si Si O O Si O O Si O O Si O O O O O O O O O O Si O Si Si O O Si O O O O O O O O Si O O O O O O O Hf Hf Hf Hf Hf Hf O Hf O Hf O O O O Hf O Hf O O O Hf O O Hf O O O O O O Hf Hf O O O O Hf Hf O O O O O O O O O O Hf O O O O O Hf Hf Hf Hf O Hf O Hf O O O O O Hf O Ca O Ca Sn O O Sn O O O Sn O Ca O Sn O Ca O O", "tags": "10010000100000111011110111110010001010000100001011110011000110000111010121122221211111121222112222112211111121212121211121222121221122221212122111111111111111111111", "positions_angstrom": [[0.35, 9.901, 13.798], [1.394, 6.51, 7.477], [8.62, 4.161, 5.219], [0.648, 6.283, 11.137], [8.257, 10.079, 8.759], [5.277, 7.773, 5.691], [3.845, 8.242, 6.259], [9.301, 0.424, 6.657], [5.238, 8.535, 9.953], [4.896, 7.31, 8.97], [1.675, 0.043, 8.845], [8.517, 4.153, 8.347], [9.757, 8.275, 7.391], [2.667, 0.768, 7.808], [8.328, 10.088, 10.394], [6.907, 2.343, 11.207], [5.74, 2.341, 12.292], [6.628, 7.547, 6.545], [4.388, 6.039, 9.782], [3.467, 0.981, 11.056], [4.044, 1.92, 9.912], [7.574, 7.867, 12.153], [4.367, 3.67, 6.262], [4.84, 8.659, 11.488], [9.665, 10.172, 11.387], [10.07, 5.12, 11.464], [8.47, 4.971, 11.251], [0.775, 7.126, 12.584], [2.022, 5.938, 6.094], [6.277, 7.185, 8.112], [7.788, 8.589, 10.724], [3.202, 4.806, 6.128], [3.911, 0.792, 6.797], [8.727, 9.536, 7.308], [6.413, 2.756, 9.691], [3.847, 7.892, 7.863], [9.409, 10.046, 13.054], [3.892, 2.138, 5.839], [4.679, 3.568, 7.851], [0.535, 7.675, 8.197], [0.061, 2.708, 6.388], [7.969, 3.493, 11.704], [7.195, 4.681, 5.89], [7.486, 8.92, 6.477], [1.434, 8.998, 8.441], [0.747, 5.16, 5.377], [8.688, 0.823, 13.683], [3.81, 9.864, 6.016], [0.238, 7.151, 9.782], [7.44, 0.82, 10.959], [5.99, 8.158, 12.519], [3.213, 1.779, 12.43], [7.202, 4.192, 7.427], [10.064, 4.243, 6.039], [3.554, 7.655, 11.724], [3.626, 5.995, 11.242], [5.148, 2.332, 8.78], [7.341, 6.294, 5.828], [0.371, 0.977, 8.644], [4.586, 1.995, 13.407], [2.149, 0.197, 10.415], [2.702, 7.331, 5.505], [9.688, 4.899, 7.49], [8.979, 2.593, 8.464], [5.714, 4.137, 5.412], [2.09, 5.611, 10.888], [2.518, 5.624, 15.091], [8.23, 5.026, 9.658], [9.943, 1.676, 7.512], [9.918, 5.451, 15.602], [5.21, 1.019, 7.793], [10.294, 0.565, 16.42], [9.908, 0.86, 23.781], [2.835, 7.005, 19.9], [1.479, 4.062, 17.849], [1.159, 3.253, 21.765], [2.911, 4.67, 22.246], [1.159, 2.008, 23.353], [8.165, 7.252, 23.356], [1.205, 9.712, 15.724], [6.411, 4.671, 22.246], [8.169, 3.808, 19.454], [8.094, 2.639, 16.102], [10.044, 0.483, 18.446], [6.139, 5.514, 15.915], [0.942, 3.3, 19.569], [6.459, 7.35, 19.26], [8.17, 8.502, 21.773], [2.899, 4.292, 20.062], [1.16, 5.781, 21.966], [9.912, 9.916, 22.259], [1.162, 8.502, 21.773], [2.85, 5.579, 18.355], [2.851, 9.109, 14.641], [9.915, 8.549, 23.735], [2.91, 8.55, 23.729], [8.16, 2.005, 23.351], [2.908, 3.303, 23.721], [8.368, 5.065, 18.024], [8.102, 8.503, 19.504], [9.909, 3.301, 23.726], [4.66, 0.532, 21.962], [9.57, 2.317, 19.043], [6.652, 2.484, 18.775], [6.323, 9.731, 20.155], [0.389, 7.932, 15.77], [4.603, 8.128, 19.647], [4.837, 3.369, 19.567], [4.662, 5.785, 21.958], [9.976, 4.543, 20.18], [6.408, 3.302, 23.717], [4.616, 9.504, 18.164], [2.908, 9.919, 22.255], [6.26, 7.027, 17.05], [2.915, 6.108, 23.774], [6.37, 4.565, 20.166], [8.162, 0.528, 21.967], [4.387, 6.834, 17.932], [8.116, 10.275, 18.382], [4.359, 1.444, 19.25], [2.91, 0.862, 23.777], [9.727, 7.29, 19.454], [1.158, 0.53, 21.968], [4.658, 3.258, 21.762], [6.41, 9.919, 22.254], [1.147, 6.677, 18.03], [6.412, 6.108, 23.773], [10.021, 9.733, 20.095], [8.166, 3.253, 21.765], [8.163, 5.781, 21.962], [2.93, 0.24, 18.5], [6.193, 0.534, 18.485], [4.659, 2.008, 23.347], [4.663, 7.254, 23.352], [9.911, 6.106, 23.778], [9.912, 4.668, 22.25], [1.405, 1.397, 19.095], [1.162, 7.253, 23.357], [4.264, 4.073, 17.817], [6.413, 8.55, 23.726], [2.854, 9.538, 20.124], [4.661, 8.507, 21.77], [6.408, 0.862, 23.775], [1.087, 8.127, 19.619], [8.202, 7.756, 17.386], [2.0, 9.205, 12.525], [1.178, 9.472, 18.0], [2.404, 3.363, 15.73], [9.713, 6.404, 17.388], [7.782, 6.254, 12.011], [5.7, 0.768, 16.619], [0.81, 6.39, 14.59], [4.969, 0.54, 13.976], [0.756, 2.624, 14.575], [4.378, 5.223, 12.35], [4.535, 9.988, 15.566], [4.395, 3.079, 14.565], [4.629, 6.079, 14.352], [5.503, 8.252, 15.671], [9.533, 2.016, 15.088], [4.274, 10.156, 11.608], [6.063, 3.247, 16.236], [8.541, 8.63, 13.208], [2.845, 0.43, 16.467]]}, "structure_after_r2SCAN": {"cell_angstrom": [10.5, 10.5, 29.0], "elements": "O O O Si O O Si O O Si Si Si O O Si Si O Si O Si O Si Si Si O O Si O Si O O O Si Si O O Si O O Si O O Si O O O O O O O O O O Si O Si Si O O Si O O O O O O O O Si O O O O O O O Hf Hf Hf Hf Hf Hf O Hf O Hf O O O O Hf O Hf O O O Hf O O Hf O O O O O O Hf Hf O O O O Hf Hf O O O O O O O O O O Hf O O O O O Hf Hf Hf Hf O Hf O Hf O O O O O Hf O Ca O Ca Sn O O Sn O O O Sn O Ca O Sn O Ca O O", "tags": "10010000100000111011110111110010001010000100001011110011000110000111010121122221211111121222112222112211111121212121211121222121221122221212122111111111111111111111", "positions_angstrom": [[0.321, 10.154, 13.566], [1.394, 6.51, 7.477], [8.62, 4.161, 5.219], [0.634, 6.168, 11.063], [8.257, 10.079, 8.759], [5.277, 7.773, 5.691], [3.845, 8.242, 6.259], [9.301, 0.424, 6.657], [5.244, 8.553, 9.915], [4.896, 7.31, 8.97], [1.675, 0.043, 8.845], [8.517, 4.153, 8.347], [9.757, 8.275, 7.391], [2.667, 0.768, 7.808], [8.267, 10.114, 10.362], [6.857, 2.354, 11.217], [5.66, 2.332, 12.264], [6.628, 7.547, 6.545], [4.477, 6.036, 9.839], [3.418, 0.971, 11.002], [4.005, 1.931, 9.876], [7.58, 7.96, 12.165], [4.367, 3.67, 6.262], [4.828, 8.688, 11.44], [9.636, 10.284, 11.254], [10.069, 4.973, 11.306], [8.445, 4.999, 11.229], [0.736, 6.883, 12.565], [2.022, 5.938, 6.094], [6.277, 7.185, 8.112], [7.773, 8.607, 10.698], [3.202, 4.806, 6.128], [3.911, 0.792, 6.797], [8.727, 9.536, 7.308], [6.4, 2.764, 9.689], [3.847, 7.892, 7.863], [9.355, 10.329, 12.907], [3.892, 2.138, 5.839], [4.679, 3.568, 7.851], [0.535, 7.675, 8.197], [0.061, 2.708, 6.388], [7.87, 3.553, 11.722], [7.195, 4.681, 5.89], [7.486, 8.92, 6.477], [1.434, 8.998, 8.441], [0.747, 5.16, 5.377], [8.786, 1.258, 13.408], [3.81, 9.864, 6.016], [0.216, 7.134, 9.763], [7.349, 0.816, 10.95], [5.963, 8.155, 12.47], [3.106, 1.759, 12.356], [7.202, 4.192, 7.427], [10.064, 4.243, 6.039], [3.526, 7.687, 11.654], [3.588, 5.999, 11.234], [5.148, 2.332, 8.78], [7.341, 6.294, 5.828], [0.371, 0.977, 8.644], [4.479, 1.899, 13.324], [2.108, 0.165, 10.404], [2.702, 7.331, 5.505], [9.688, 4.899, 7.49], [8.979, 2.593, 8.464], [5.714, 4.137, 5.412], [2.101, 5.599, 10.713], [2.246, 5.734, 15.458], [8.157, 5.035, 9.639], [9.943, 1.676, 7.512], [9.251, 5.587, 15.535], [5.21, 1.019, 7.793], [10.249, 0.94, 15.968], [9.425, 1.107, 23.344], [2.409, 7.246, 19.335], [0.992, 4.209, 17.414], [0.676, 3.5, 21.328], [2.428, 4.918, 21.81], [0.676, 2.255, 22.916], [7.681, 7.5, 22.919], [0.969, 9.678, 15.46], [5.928, 4.919, 21.809], [7.664, 4.026, 19.107], [8.002, 2.826, 15.984], [9.595, 0.784, 17.956], [5.764, 5.628, 15.522], [0.491, 3.54, 19.156], [6.073, 7.592, 18.974], [7.687, 8.749, 21.337], [2.427, 4.527, 19.591], [0.677, 6.028, 21.529], [9.428, 10.164, 21.822], [0.679, 8.749, 21.336], [2.398, 5.794, 17.67], [2.713, 9.012, 14.552], [9.432, 8.796, 23.299], [2.427, 8.798, 23.292], [7.677, 2.253, 22.914], [2.425, 3.55, 23.284], [7.576, 5.447, 17.721], [7.695, 8.811, 19.123], [9.426, 3.549, 23.29], [4.176, 0.779, 21.526], [9.094, 2.522, 18.761], [6.208, 2.741, 18.376], [5.877, 9.974, 19.734], [0.234, 7.892, 15.219], [4.175, 8.304, 19.207], [4.31, 3.614, 19.143], [4.179, 6.032, 21.521], [9.489, 4.819, 19.699], [5.925, 3.549, 23.28], [4.152, 9.704, 17.71], [2.425, 10.166, 21.818], [6.059, 6.974, 16.844], [2.432, 6.355, 23.338], [5.857, 4.79, 19.746], [7.679, 0.776, 21.53], [4.109, 6.927, 17.563], [7.692, 10.565, 17.949], [3.908, 1.668, 18.861], [2.427, 1.109, 23.34], [9.28, 7.519, 19.203], [0.675, 0.777, 21.531], [4.174, 3.506, 21.326], [5.926, 10.167, 21.818], [0.627, 6.849, 17.706], [5.929, 6.356, 23.337], [9.567, 10.024, 19.635], [7.683, 3.5, 21.328], [7.68, 6.029, 21.526], [2.474, 0.478, 18.129], [5.784, 0.803, 18.15], [4.175, 2.255, 22.91], [4.18, 7.502, 22.916], [9.428, 6.354, 23.342], [9.428, 4.915, 21.814], [0.956, 1.642, 18.649], [0.679, 7.501, 22.92], [3.776, 4.173, 17.332], [5.93, 8.798, 23.29], [2.405, 9.762, 19.71], [4.178, 8.754, 21.334], [5.924, 1.109, 23.338], [0.665, 8.337, 19.242], [7.878, 8.055, 17.094], [1.82, 9.035, 12.405], [0.759, 9.642, 17.599], [2.346, 3.275, 15.62], [9.209, 6.574, 17.253], [7.929, 6.353, 12.037], [5.407, 1.0, 16.293], [0.435, 5.965, 14.567], [4.834, 0.407, 13.793], [0.4, 3.862, 14.324], [4.16, 5.311, 12.498], [4.311, 10.023, 15.46], [4.213, 2.947, 14.472], [4.196, 6.612, 14.337], [5.357, 8.342, 15.533], [9.473, 2.53, 14.843], [4.281, 10.182, 11.485], [5.9, 3.439, 15.913], [8.43, 8.953, 13.161], [2.526, 0.626, 16.084]]}, "run_times": ["melt and quench of 2 cells with the learned potential PET-MAD, 64 runs (164 atoms): 2,916 to 5,098 s each on 4 vCPUs (AMD EPYC, Intel Xeon).", "r²SCAN relaxation, 128 runs (164 atoms): 119 to 1,020 s each on 16 vCPUs (AMD EPYC, Intel Xeon).", "HSE06 single point, 2 runs (164 atoms): 821 to 843 s each on 16 vCPUs (Intel Xeon)."]}